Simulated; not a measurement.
{"formula": "LiSr2La2RuO8", "space_group": "Imm2", "property": "relaxed structure and formation energy", "method": {"name": "r²SCAN", "program": "dft", "known_error": "On oxides and halides in our tests, it missed measured formation enthalpies by 0.07 eV per atom and volumes by 1% on average. Its competing phases and elements may have used any of our builds. Put on one zero, their energies agreed within 0.13 meV per atom in nine of ten, but about one magnetic run in fifty ended in another state."}, "notes": ["A learned potential took the relaxation's first steps, and DFT finished it. No distortion of lower symmetry was looked for, except any that an order of spins or orbitals brings, so the crystal may be unstable against one.", "The hull is built from a list of measured and predicted phases of these elements, in the same method. Most of those were relaxed by a learned potential and then loosely by DFT, which in a few left the potential's cell as it was.", "In our tests the cohesive energies of 22 transition metals missed by 0.4 eV per atom on average, and a compound carries its elements' errors in proportion.", "A label such as Li1 counts that element's sites, in the structure's order.", "Its gap is called direct or indirect in the zone of the magnetic cell, which is twice as large as the crystal's primitive cell and folds its bands.", "The calculation leaves out spin–orbit coupling, which is strong on Ru, and can change or remove the moments, and with them the order and any gap.", "r²SCAN can choose the wrong magnetic order, or give one to a crystal that really has none."], "caution": "Some of these results are doubtful; see the notes after them.", "values": {"formation_energy_eV_per_atom": -2.791, "energy_above_hull_meV_per_atom": 23, "cohesive_energy_eV_per_atom": 5.79, "band_gap_eV": 1.15, "gap_is_direct": false, "least_direct_gap_eV": 1.17, "density_g_per_cm3": 6.05, "volume_Å3_per_atom": 13.51, "magnetic_order": "antiferromagnetic", "kind_of_order_is_decided_in_this_method": true, "net_moment_μB_per_formula_unit": 0.0, "dimensions_of_bonding": 3, "is_polar": true, "nearest_neighbours_Å": {"Ru–O": 1.9, "Li–O": 1.94, "La–O": 2.21, "Sr–O": 2.36}, "neighbours": {"Li1": "6 O (4 at 1.96, 1 at 2.01 and 1 at 2.54 Å) [LiO₆ octahedron, uneven bonds, angles 84 to 96°]", "Li2": "6 O (4 at 1.94, 1 at 2.27 and 1 at 2.41 Å) [LiO₆ octahedron, uneven bonds]", "Sr1": "9 O (1 at 2.36 and 8 at 2.66 to 2.77 Å)", "Sr2, Sr3 and Sr4": "9 O at 2.54 to 2.79 Å", "La1": "9 O at 2.50 to 2.78 Å", "La2, La3 and La4": "9 O (1 at 2.21 to 2.27 and 8 at 2.61 to 2.78 Å)", "Ru1 and Ru2": "6 O at 1.90 to 2.11 Å [RuO₆ octahedron, uneven bonds]", "O1": "1 Li at 2.01 Å, 3 Sr (1 at 2.36 and 2 at 2.75 Å) and 2 La at 2.76 Å", "O2, O7 and O8": "1 Ru at 2.01 to 2.02 Å, 3 Sr at 2.54 to 2.73 Å and 2 La at 2.74 Å", "O3": "1 Ru at 2.11 Å, 3 La (1 at 2.50 and 2 at 2.74 Å) and 2 Sr at 2.74 Å", "O4 and O6": "3 La (1 at 2.21 to 2.26 and 2 at 2.77 to 2.78 Å), 1 Li at 2.41 to 2.54 Å and 2 Sr at 2.78 to 2.79 Å", "O5": "3 La (1 at 2.27 and 2 at 2.78 Å), 1 Li at 2.27 Å and 2 Sr at 2.77 Å", "O9 and O10": "1 Ru at 1.90 to 1.91 Å, 1 Li at 1.94 to 1.96 Å, 2 La at 2.57 to 2.63 Å and 2 Sr at 2.63 to 2.66 Å"}, "shortest_distances_of_other_pairs_Å": {"Li–La": 3.16, "Li–Sr": 3.16, "La–Ru": 3.24, "Sr–Ru": 3.25, "Sr–La": 3.57, "La–La": 3.58, "Sr–Sr": 3.59, "Li–Ru": 3.85}, "lowest_mixture_of_other_formulas": [{"formula": "LiSr3RuO6", "space_group": "R-3c", "share_of_atoms": 0.524, "formation_energy_eV_per_atom": -2.465, "structure_is_from": "the Materials Project"}, {"formula": "La2O3", "space_group": "P-3m1", "share_of_atoms": 0.238, "formation_energy_eV_per_atom": -3.683, "structure_is_from": "the Materials Project"}, {"formula": "LiLa2RuO6", "space_group": "P2_1/c", "share_of_atoms": 0.238, "formation_energy_eV_per_atom": -2.713, "structure_is_from": "the Materials Project"}], "energy_above_that_mixture_meV_per_atom": 23}, "structure": {"cell": {"a": 5.438, "b": 5.456, "c": 25.491}, "sites": [["Li", "2a", 0, 0, 0], ["Li", "2b", 0, 0.5, 0.2403], ["Sr", "2a", 0, 0, 0.1713], ["Sr", "2a", 0, 0, 0.3119], ["Sr", "2b", 0, 0.5, 0.5634], ["Sr", "2b", 0, 0.5, 0.9222], ["La", "2a", 0, 0, 0.6732], ["La", "2a", 0, 0, 0.8136], ["La", "2b", 0, 0.5, 0.0625], ["La", "2b", 0, 0.5, 0.4235], ["Ru", "2a", 0, 0, 0.4922], ["Ru", "2b", 0, 0.5, 0.742], ["O", "2a", 0, 0, 0.0788], ["O", "2a", 0, 0, 0.4134], ["O", "2a", 0, 0, 0.575], ["O", "2a", 0, 0, 0.9003], ["O", "2b", 0, 0.5, 0.1514], ["O", "2b", 0, 0.5, 0.3348], ["O", "2b", 0, 0.5, 0.6632], ["O", "2b", 0, 0.5, 0.8212], ["O", "8e", 0.2424, 0.2464, 0.7417], ["O", "8e", 0.2471, 0.2468, 0.4923]], "relaxed_in": "r²SCAN", "before_relaxation": {"source": "a calculated one from the Open Quantum Materials Database", "space_group": "Imm2", "cell": {"a": 5.435, "b": 5.452, "c": 25.361}, "sites": [["Li", "2a", 0, 0, 0], ["Li", "2b", 0, 0.5, 0.2466], ["Sr", "2a", 0, 0, 0.1727], ["Sr", "2a", 0, 0, 0.3137], ["Sr", "2b", 0, 0.5, 0.5651], ["Sr", "2b", 0, 0.5, 0.9231], ["La", "2a", 0, 0, 0.6748], ["La", "2a", 0, 0, 0.8149], ["La", "2b", 0, 0.5, 0.0635], ["La", "2b", 0, 0.5, 0.4247], ["Ru", "2a", 0, 0, 0.4936], ["Ru", "2b", 0, 0.5, 0.7437], ["O", "2a", 0, 0, 0.0798], ["O", "2a", 0, 0, 0.4134], ["O", "2a", 0, 0, 0.5772], ["O", "2a", 0, 0, 0.9021], ["O", "2b", 0, 0.5, 0.1518], ["O", "2b", 0, 0.5, 0.3357], ["O", "2b", 0, 0.5, 0.6636], ["O", "2b", 0, 0.5, 0.824], ["O", "8e", 0.2443, 0.2432, 0.7434], ["O", "8e", 0.2491, 0.2497, 0.4933]]}}, "notes_on_the_results": {"notes": ["Through its 6 O, Li1 shares faces with 4 Sr and 4 La, and corners with 1 Sr, 1 La and 4 Ru. Through its 6 O, Li2 shares faces with 4 Sr and 4 La, and corners with 2 La and 4 Ru. Through its 9 O, Sr1 shares faces with 2 Li, 1 Sr, 4 La and 2 Ru, edges with 2 Sr and 2 La, and corners with 1 Li, 4 Sr and 4 La. Through its 9 O, Sr2 shares faces with 2 Li, 1 Sr, 4 La and 2 Ru, edges with 2 Sr and 2 La, and corners with 4 Sr, 4 La and 1 Ru. Through their 9 O, Sr3 and Sr4 each share faces with 2 Li, 5 La and 2 Ru, edges with 2 Sr and 2 La, and corners with 8 Sr and 1 Ru. Through its 9 O, La1 shares faces with 2 Li, 4 Sr, 1 La and 2 Ru, edges with 2 Sr and 2 La, and corners with 4 Sr, 4 La and 1 Ru. Through its 9 O, La2 shares faces with 2 Li, 4 Sr, 1 La and 2 Ru, edges with 2 Sr and 2 La, and corners with 1 Li, 4 Sr and 4 La. Through their 9 O, La3 and La4 each share faces with 2 Li, 5 Sr and 2 Ru, edges with 2 Sr and 2 La, and corners with 1 Li and 8 La. Through its 6 O, Ru1 shares faces with 4 Sr and 4 La, and corners with 4 Li, 1 Sr and 1 La. Through its 6 O, Ru2 shares faces with 4 Sr and 4 La, and corners with 4 Li and 2 Sr.", "The formation energy is relative to bcc Li, fcc Sr (ferromagnetic in r²SCAN, unlike the real metal; the moments lower that metal by about 8 meV per Sr atom), double hcp La, hcp Ru and O₂ molecules.", "Another structure of this formula, one from the Materials Project in space group P1, lies 14 meV per atom below the crystal. That structure has a formation energy of −2.805 eV per atom and 13.7 Å³ per atom, and is listed with 56 atoms in its primitive cell. On its own mesh of k-points, that structure's gap is 1.3 eV in r²SCAN (a full calculation may find another magnetic order, and a gap that differs by about 1 eV).", "Without a U, the gap in r²SCAN of a compound with moments on an open d shell can be several times too narrow."]}, "run_times": {"relaxation_and_ground_state": ["The learned potential PET-MAD, first guess at the structure, which DFT may not use (28 atoms): 16 s on 4 vCPUs (AMD EPYC).", "r²SCAN single point, 4 runs (28 atoms): from 35 s (35 k-points, light settings) to 70 s (25 k-points, spin-polarised) on 4 vCPUs (Intel Xeon), summing to 3.6 min.", "r²SCAN single point, 19 runs (spin-polarised): from 10 s (28 atoms, 64 k-points, light settings) to 3.5 min (112 atoms, 18 k-points, light settings) on 16 vCPUs, summing to 20 min.", "r²SCAN relaxation (28 atoms, 64 k-points, spin-polarised, 8 steps): 69 s on 16 vCPUs (Intel Xeon).", "r²SCAN single point with band energies, 2 runs (56 atoms, 64 k-points, spin-polarised): 4.1 min (bands at 68 k-points) and 7.1 min (bands at 58 k-points) on 16 vCPUs (Intel Xeon).", "Together these used 8.9 vCPU-hours."]}}